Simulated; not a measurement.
{"formula": "BPO4", "space_group": "I-4", "property": "point defect", "of": {"defect": "Al on B's site"}, "method": {"name": "r²SCAN supercell at one k-point, searched from several starting structures in PBEsol, relaxed in VASP, given its energies by single points in our DFT code, corrected for its size, and set against HSE06's band edges", "program": "VASP 6.6.1 for the supercells' structures, with our DFT code for their energies, our DFT code for the band edges and the permittivity, and pydefect 0.10.1 for the correction", "known_error": "This sort of defect wasn't checked systematically, but donors' levels deeper than 0.1 eV were 0.4 eV from measured ones on average, and anion vacancies' 0.6 eV; formation energies were 0.5 eV off for Schottky and Frenkel pairs, nearly all in halides, and a like calculation of neutral oxygen vacancies was 0.8 eV off. All those tests but the oxygen vacancies' had VASP's energies for the supercells, and not our DFT code's. The cells weren't relaxed again in our DFT code, which would usually change the energies only slightly. A capture's relaxation and emission peak are more sensitive to that."}, "notes": ["Charges from +2 to −2 were calculated, in a supercell of 78 atoms whose images lie 9.7 Å apart. There, at one mean-value k-point, away from Γ, VASP relaxed 16 defect structures with PBEsol, and then, with r²SCAN, the best at each charge that the defect held. A relaxation stops, often at its first step in the second functional, once it is predicted to gain under 4 meV more in the first or 8 meV in the second, and that gain is counted. One that runs out of steps may have up to 50 meV left. The size correction (after Kumagai and Oba) uses a static permittivity of 4.6 to 5.1 by axis.", "The remaining notes are on the crystal's structure and ground state.", "The gap in r²SCAN is typically 20 to 30% too narrow, by our tests."], "caution": "Some of these results are doubtful; see the notes after them.", "values": {"host_band_gap_eV": 9.52, "stable_charges": [0, -2], "transition_levels": [{"charges": "0/-2", "above_valence_band_eV": 8.14, "below_conduction_band_eV": 1.38}], "formation_energy_with_fermi_level_at_valence_band_top_eV": {"0": 0.62, "-1": 9.24, "-2": 16.9}, "formation_energy_with_fermi_level_in_mid_gap_eV": 0.62, "growth_for_these_energies": {"favours_the_defect": "most", "chemical_potentials_from_elements_at_0_K_eV": {"Al": -6.99, "B": -4.71}, "in_equilibrium_with": ["solid AlPO₄ from the Materials Project"]}, "capture_of_a_carrier": {"charge_before": -2, "captures": "hole", "zero_phonon_line_eV": 7.66, "relaxation_energy_eV": 1.94, "mean_phonon_energy_meV": 94, "huang_rhys_factor": null, "classical_barrier_to_nonradiative_capture_eV": null, "emission_peak_if_radiative_eV": 5.72, "emission_width_at_300_K_eV": 1.03}}, "structure": {"cell": {"a": 4.351, "c": 6.66}, "sites": [["B", "2a", 0, 0, 0], ["P", "2c", 0, 0.5, 0.25], ["O", "8g", 0.1387, 0.2414, 0.1231]], "relaxed_in": "r²SCAN", "starting_structure": "a measured one from the Crystallography Open Database"}, "ground_state": {"method": "r²SCAN", "program": "our DFT code", "energy_above_hull_meV_per_atom": 0, "magnetic_order": "none"}, "notes_on_the_results": {"notes": ["Aligned by the mean electrostatic potential, HSE06's valence-band top lies 0.91 eV below r²SCAN's, and its conduction-band bottom 0.36 eV above r²SCAN's, whose gap is 8.25 eV with the supercell's settings. Unless it is said below, a deep level stays put while those edges move, so its depth changes by that edge's shift.", "The formation energies and levels are from single points in our DFT code with r²SCAN, at the same k-point, on the structures that VASP relaxed: the perfect cell's and the defect's at charges of 0, −1 and −2, and also as the trapped hole distorts it. The elements' energies are our DFT code's too, as the chemical potentials are. The structures, the spins, the orbitals that decide which states count and the relaxation that follows a capture are VASP's. So are r²SCAN's own gap and band edges above, and the energy by which the perfect crystal traps a carrier, which therefore compares only roughly with the energies here.", "The level (0/−2) takes more than one electron at once (negative U), and there the charge −1 lies 0.48 eV higher.", "At a charge of 0, it has 4 O at 1.73 Å, where B had 4 O at 1.46 Å. At a charge of −2, it has 4 O at 1.79 to 1.83 Å and 1 P at 2.16 Å, where B had 4 O at 1.46 Å, and lies 0.4 Å off the site, and one O atom has moved 1.1 Å away from the defect's site. At a charge of +1 the defect has the localised hole. It is shared by two O, which close from 2.53 to 2.30 Å and hold 63% and 28% of its orbital.", "At a charge of −2 the defect can capture a hole from the valence-band top, which frees 7.66 eV. The atoms then move, by 2.5 amu^½ Å in mass-weighted distance, and give 1.94 eV to phonons, so the emission peaks at 5.72 eV. Of that relaxation, 0.35 eV is the correction for the cell's size, mostly for the ions' polarisation beyond it. The motion and its forces are only those within the cell. By the forces that set off that motion, the phonons' mean energy is 94 meV. That makes the band 1.00 eV wide at half its height in the cold, and 1.03 eV at 300 K. The classical barrier to capture and the Huang–Rhys factor are too sensitive to the small forces that were left on the initial structure to be given. Any error in HSE06's gap passes into these energies. This capture is at the level (−1/−2), 7.66 eV above the valence-band top and 1.85 eV below the conduction-band bottom. That isn't among the levels above, since the state at a charge of −1 misses being stable by 0.48 eV where it comes nearest. In that state, with one unpaired electron and 78% of the atoms' spin on two O and one P, it has 4 O at 1.75 to 1.78 Å, where B had 4 O at 1.46 Å, and one O atom has moved 0.8 Å away from the defect's site. Stiff modes rule the phonons' mean energy, so a Huang–Rhys factor made from it would be a lower bound. The hole is taken from its band's edge, though by this method it first traps itself in this crystal, by 1.01 eV, which would lower the zero-phonon line by as much. In our tests in GaN, this method's emission peaks were 0.15 to 0.9 eV too low.", "A hole traps itself beside it by 1.03 eV, and in the perfect crystal by 1.01 eV, both by VASP, so the defect hardly binds it, and the energy and levels at a charge of +1 aren't counted.", "These numbers aren't settled, and are only for information. With the Fermi level at the valence-band top, the formation energy came out at −0.42 eV at a charge of +1. A localised carrier's energy is from an orbital of the distorted cell without it, and moves with its band edge from r²SCAN to HSE06. Counted from the valence-band top, the runs put the level (+1/0) at 1.03 eV.", "O₂ is taken as no richer than at 1000 K and 1 bar, and all else is at 0 K. With the Fermi level less than 1.07 eV below the conduction-band bottom its energy is below zero, so it would form until it had pushed the Fermi level back. The supercell's shape and volume were held, and the strain around this Al reaches its images, so the formation energies may be too high or too low.", "By this method, the last electron at a charge of −2 is bound hardly more deeply, if at all, than one that traps itself in the perfect crystal, which gains 1.91 eV with its self-interaction avoided. So it may belong or pass to the host, and that charge may not be stable. An electron that might trap itself beside it wasn't sought. This Al has its usual valence at a charge of 0, so at −2 the last electrons may be trapped on the host's atoms beside it. Only the nearest neighbours are listed, so longer bonds may be left out. HSE06 often makes so wide a gap too narrow, by a few tenths of an eV or, in the widest, by over 2 eV, so levels may lie further from one edge or both than is given, and one just inside the true gap may be missed. The edges' error also passes into the formation energies of charged states, and of those with a shallow or localised carrier."]}, "run_times": {"this_property": ["Our DFT code, r²SCAN single point, 6 runs: from 3 s (6 atoms, 144 k-points) to 38 s (78 atoms, 1 k-point, spin-polarised, charged cell) on 4 vCPUs, summing to 2.1 min.", "Our DFT code, HSE06 single point with band energies (6 atoms, 75 k-points, bands at 4 k-points): 16 s on 16 vCPUs (AMD EPYC).", "Our DFT code, r²SCAN single point with band energies, 2 runs (6 atoms, 7×7×7 k-mesh): 8 s (bands at 4 k-points) and 8 s (bands at 23 k-points) on 4 vCPUs.", "Our DFT code, r²SCAN DFPT Γ-point phonons, permittivity and Born charges with their ground state (6 atoms, 144 k-points, further k-points of its own for the field's response): 12 s on 4 vCPUs (AMD EPYC).", "pydefect, finite-size charge corrections, 20 runs: 1 to 4 s each on 4 vCPUs (AMD EPYC), summing to 44 s.", "Its runs, timed or not, include those on the perfect crystal, and any on an element, but not those behind its hull of competing phases."]}}